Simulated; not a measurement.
{"formula": "SrIrSi", "space_group": "P2_13", "property": "orbital make-up of the electronic states", "method": {"name": "r²SCAN, with Löwdin's projections of the states", "program": "our DFT code", "known_error": "In our tests on 61 crystals, our DFT code and VASP agreed within 0.05 eV on a centre and 1 point on a share nine times in ten, but another choice of orbitals often changes a share by 10 to 60% of itself, and typically moves a centre by 0.1 eV, or by 0.3 for an early metal's d and 0.7 for a metal's p."}, "notes": ["Our DFT code projects the states on free atoms' orbitals, made orthogonal by Löwdin's method, and our own script averages over energy, so counts and shares are approximate.", "A shell's centre is the mean energy of the middle 80% of its filled states, over all its element's atoms, and its marks are the means around their 10% and 90% points. Its count includes its share of the bonds, so a formally empty shell has one too.", "Energies are from the Fermi level, and states are counted down to −12 eV, or −17 for Si 3p. A shell may have gaps between its marks, so its centre is a mean and needn't be a level. Weight in a distant band can pull a mark far out, and the centre too.", "Densities of states are of both spins, and are converged to about 5%, except beside narrow peaks and in dips. Those at the Fermi level are averaged over about 0.1 eV, so beside a steep edge they take in its tail.", "The rest of the states lies in shells that aren't named, such as most elements' outer s, or in no orbital, as between the atoms. Most metals' empty p shells aren't projected on, so their neighbours' counts and shares take in part of that weight.", "The empty d shell of Sr is projected on for the shares, and not for the counts.", "The d shell of Sr is wide enough to take in part of the neighbours' states, so its weight at the Fermi level can be too high.", "These states are calculated without spin–orbit coupling, which would split Ir 5d."], "structure": {"cell": {"a": 6.479}, "sites": [["Sr", "4a", 0.1098, 0.1098, 0.1098], ["Ir", "4a", 0.8382, 0.8382, 0.8382], ["Si", "4a", 0.4028, 0.4028, 0.4028]], "relaxed_in": "r²SCAN", "starting_structure": "a calculated one from the Alexandria database"}, "values": {"filled_shells": {"Ir 5d": {"electrons_per_atom": 8.4, "centre_eV": -2.57, "lower_mark_eV": -4.4, "upper_mark_eV": -1.2}, "Si 3p": {"electrons_per_atom": 3.1, "centre_eV": -3.16, "lower_mark_eV": -4.8, "upper_mark_eV": -0.5}}, "states_at_the_fermi_level_per_eV_per_atom": 0.7, "mean_states_per_eV_per_atom_in_ranges_from_the_fermi_level": {"−1.5 to 0 eV": 0.61, "−0.3 to 0 eV": 0.51, "0 to 0.3 eV": 0.66, "0 to 1.5 eV": 0.33}, "shares_at_the_fermi_level_percent": {"Si 3p": 33, "Ir 5d": 29, "Sr 4d": 24, "the rest": 14}, "states_at_the_fermi_level_per_eV_per_atom_of_its_element": {"Sr 4d": 0.51, "Ir 5d": 0.61, "Si 3p": 0.68}}, "ground_state": {"method": "r²SCAN", "program": "our DFT code", "energy_above_hull_meV_per_atom": 33, "magnetic_order": "none"}, "notes_on_the_results": {"notes": ["Within 1.5 eV of the Fermi level the density of states, per eV and atom and averaged over about 0.1 eV, is highest (1.40) at −1.45 eV. It stays above half of that from −1.58 to −1.32 eV, which reaches beyond those 1.5 eV. Within 1.5 eV of the Fermi level it is lowest (0.15) at +1.05 eV.", "The remaining notes are on the crystal's structure and ground state.", "The crystal lies 33 meV per atom above another structure of this formula, one from OQMD in space group P4/nmm."]}, "run_times": {"this_property": ["Our DFT code, r²SCAN single point with density of states, 2 runs (12 atoms, 6×6×6 k-mesh, 10×10×10 k-mesh for the density of states): 23 to 29 s each on 16 vCPUs (AMD EPYC).", "Of these, the runs added for the analysis of the shells (methods run: r²SCAN) used 6.1 vCPU-minutes.", "Of these, the runs added for the analysis of the Fermi level (methods run: r²SCAN) used 7.7 vCPU-minutes.", "A calculation may also rest on runs that weren't added for it."]}}